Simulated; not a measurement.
{"material": "amorphous As₃₁Ge₂₅Se₄₄", "nominal_atomic_percent": {"As": 31.0, "Ge": 25.0, "Se": 44.0}, "how_its_cells_were_made": "A learned potential (a NEP) cooled 6 melts of about 100 atoms (starting temperature 1200 K) at 0.7 K/ps, under 0.3 GPa, and another, PET-MAD, annealed them. VASP, in r²SCAN+rVV10 without spin, then relaxed each glass's atoms and volume at 0 K. The melts were cooled under a load, which was chosen to bring six trial glasses near their measured densities. So fast a quench leaves more disorder than a real glass has, and the composition may really crystallise or unmix.", "cell": "Number 4 of 6. One cell's values scatter about the glass's.", "atoms_in_the_cell": {"As": 32, "Ge": 26, "Se": 45}, "structure": {"method": "A learned potential's quench, last relaxed in r²SCAN+rVV10 by our DFT code.", "cubic_cell_side_angstrom": 14.197, "positions_angstrom": {"As": [[4.61, 11.25, 13.86], [11.64, 1.87, 2.52], [10.01, 12.54, 9.5], [3.01, 10.1, 6.86], [8.23, 5.67, 13.52], [12.97, 8.37, 11.6], [9.29, 14.13, 14.0], [13.32, 5.57, 4.26], [9.52, 4.83, 10.31], [4.0, 0.47, 13.21], [2.27, 6.4, 2.08], [5.08, 0.88, 4.6], [4.87, 3.75, 4.04], [9.33, 7.28, 10.81], [12.36, 6.96, 6.16], [9.76, 3.97, 12.6], [1.74, 6.69, 10.8], [12.82, 4.56, 9.36], [11.81, 5.22, 13.01], [1.25, 11.41, 10.35], [10.73, 11.58, 7.27], [2.01, 13.03, 8.61], [7.62, 13.15, 12.41], [14.03, 1.22, 2.96], [10.96, 7.53, 12.69], [6.86, 12.16, 0.31], [1.51, 6.01, 4.48], [11.48, 4.92, 7.36], [7.45, 1.73, 14.19], [6.21, 1.05, 12.23], [12.82, 0.51, 13.85], [13.34, 11.03, 9.0]], "Ge": [[5.06, 11.54, 6.37], [7.01, 3.5, 8.14], [6.33, 0.08, 1.48], [3.1, 2.85, 13.43], [9.43, 9.69, 8.1], [4.39, 8.08, 7.01], [4.59, 9.37, 10.46], [1.4, 8.67, 1.99], [13.81, 13.35, 8.23], [0.56, 11.18, 3.94], [2.46, 3.71, 4.25], [7.38, 10.75, 5.5], [6.91, 4.09, 0.67], [11.22, 10.06, 2.74], [13.69, 6.85, 9.76], [0.49, 1.03, 10.99], [5.7, 9.0, 13.75], [5.24, 5.36, 5.78], [5.96, 0.83, 6.95], [7.71, 8.94, 1.86], [12.66, 3.62, 5.62], [12.51, 12.78, 1.22], [14.05, 1.6, 5.38], [0.63, 7.36, 12.92], [9.44, 5.72, 1.46], [1.69, 4.28, 10.69]], "Se": [[4.01, 12.77, 4.69], [3.67, 5.9, 7.56], [3.83, 3.49, 11.13], [0.32, 13.51, 12.63], [13.06, 13.72, 6.02], [10.88, 0.44, 12.35], [10.73, 7.9, 8.95], [7.45, 10.99, 3.06], [2.39, 9.49, 9.26], [0.77, 3.9, 8.51], [5.21, 7.61, 4.86], [7.26, 0.42, 3.64], [4.64, 4.39, 0.51], [11.74, 5.17, 1.22], [2.1, 2.04, 5.96], [11.31, 10.88, 0.42], [4.81, 2.63, 8.03], [12.86, 0.89, 9.48], [8.11, 9.27, 13.71], [8.28, 10.85, 9.82], [0.76, 5.57, 0.37], [0.2, 3.07, 12.17], [6.04, 8.8, 8.68], [0.56, 12.23, 1.68], [8.3, 8.71, 6.26], [11.79, 11.5, 10.77], [2.74, 10.09, 3.3], [4.04, 0.5, 1.46], [5.71, 7.67, 1.55], [14.19, 7.68, 7.53], [7.98, 4.37, 2.79], [8.99, 12.52, 5.94], [5.64, 13.0, 8.16], [9.6, 7.8, 2.78], [10.69, 2.83, 4.5], [4.72, 7.63, 12.07], [1.41, 2.86, 2.25], [8.18, 1.53, 7.52], [13.46, 8.92, 3.19], [2.6, 0.74, 9.9], [7.48, 5.22, 6.6], [11.25, 13.68, 3.06], [4.76, 11.54, 11.46], [7.16, 4.37, 10.35], [1.46, 9.37, 13.91]]}}, "density": {"method": "The volume that VASP's r²SCAN+rVV10 gave after the learned potential's quench.", "known_error": "It was about 4% under the measured density in 32 chalcogenide glasses and films.", "g_per_cm3": 4.55}, "thermal_conductivity": {"method": "Calculated by the harmonic theory of Allen and Feldman, in r²SCAN+rVV10 without spin, by our plane-wave PAW DFT code. That relaxed the cell's atoms again at its volume, to 0.003 eV/Å, and found its force constants by perturbation theory, at 300 eV and Γ. They were interpolated to 4×4×4 wavevectors, with the long-ranged forces of the Born charges. A mode's diffusivity sums its couplings to the others by the heat flux, and we gave that sum's delta function a Gaussian's standard deviation of 0.42 meV, which is four spacings of the lower half of the modes. The modes have Bose–Einstein statistics, and the structure is frozen at every temperature. Anharmonicity, the long free paths of sound waves, any electrons' heat and a film's interfaces are left out.", "known_error": "It usually reads low, and it failed its check on changes. For about 35 chalcogenide glasses and films at room temperature, it gave a median of about 0.75 of the measured value, and 0.6 to 1.15 for eight in ten. Most bulk selenides read about 0.7, as did Ge₂Sb₂Te₅, the best-measured film, while one laboratory's films and two Te-rich glasses mostly read high. It followed the changes among bulk Ge–Ga–Se glasses, but among like tellurides it did worse than assuming none. Other temperatures are unchecked, and many such glasses soften or crystallise below 600 K.", "at_300_k_w_per_m_k": 0.158, "along_x_y_and_z_at_300_k_w_per_m_k": [0.129, 0.182, 0.163], "by_temperature_w_per_m_k": {"100 K": 0.14, "150 K": 0.15, "200 K": 0.155, "250 K": 0.157, "300 K": 0.158, "400 K": 0.159, "500 K": 0.16, "600 K": 0.16}}, "dielectric_response": {"method": "Perturbation theory in r²SCAN+rVV10 by our DFT code, on one shifted k-point, with the ions' part from the harmonic modes at Γ. One soft mode can dominate that part in a cell.", "known_error": "These weren't checked against measurements, and defect levels in a quenched cell's gap can inflate them. In 99 chalcogenide cells the electronic constant was a median 6% above that of a method in VASP, and the static one 9%. In this cell, the program warned that the k-points may be too few for this response.", "electronic_dielectric_constant": 10.5, "static_dielectric_constant": 15.9, "mean_born_charges_e": {"As": 0.23, "Ge": 2.18, "Se": -1.42}}, "run_times": ["r²SCAN+rVV10 relaxation, perturbation theory with a field and Allen–Feldman sums in our DFT code (103 atoms): 1,122 s on 16 vCPUs (AMD EPYC)."]}